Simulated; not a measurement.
{"formula": "Ag(NO3)2", "space_group": "C2/c", "property": "lattice thermal conductivity", "of": {"temperature_K": 300}, "method": {"name": "harmonic phonons by finite displacements in r²SCAN+rVV10", "program": "Our DFT code for the forces and phonopy 4.13 for the interpolation, with our own scripts for the force constants and sums", "known_error": "In our tests of r²SCAN, 11 of 136 crystals with a measured structure had an imaginary mode, and in 7 crystals whose lowest mode was at 20i to 73i cm⁻¹, VASP's lay within 9 cm⁻¹ of it."}, "notes": ["Wavevectors q are in the reciprocal axes of the conventional cell. After ≡ comes the shortest equivalent one.", "The remaining notes are on the crystal's structure and ground state.", "A non-collinear magnetic order, of which none was calculated, may be lower.", "Without a U, the gap in r²SCAN+rVV10 of a compound with moments on an open d shell can be several times too narrow.", "r²SCAN+rVV10 can choose the wrong magnetic order, or give one to a crystal that really has none."], "caution": "Some of these results are doubtful; see the notes after them.", "structure": {"cell": {"a": 8.279, "b": 9.443, "c": 7.256, "beta": 120.66}, "sites": [["Ag", "4e", 0, 0.0916, 0.25], ["N", "8f", 0.2396, 0.3442, 0.2069], ["O", "8f", 0.1246, 0.0755, 0.6604], ["O", "8f", 0.1449, 0.3715, 0.0185], ["O", "8f", 0.2212, 0.237, 0.2975]], "relaxed_in": "r²SCAN+rVV10", "starting_structure": "a calculated one from the Alexandria database"}, "values": {"conductivity_W_per_m_K": null}, "ground_state": {"method": "r²SCAN+rVV10", "program": "our DFT code", "energy_above_hull_meV_per_atom": 52, "magnetic_order": "antiferromagnetic"}, "notes_on_the_results": {"notes": ["No conductivity was calculated, since the Boltzmann equation needs every phonon to be real.", "With so small a gap the electrons are smeared by 0.15 eV, as a metal's are, which can put some of them across it.", "There are imaginary modes at 3 of the 6 wavevectors that were calculated. The lowest calculated mode is 19i cm⁻¹ at the zone-boundary point q = (1, 0, 0) ≡ (0, 1, 0). It has 80% of its kinetic energy on O and 15% on N. O moves furthest. So the crystal would probably distort at 0 K, unless zero-point motion prevents it. Heat can make such a structure stable, which harmonic phonons can't show.", "The remaining notes are on the crystal's structure and ground state.", "The crystal's strongest bonds, judged by their lengths, formed layers before its relaxation, and now form a three-dimensional network.", "The crystal lies 52 meV per atom above another structure of this formula, one built by analogy with a form of PdN₂O₆, in space group P2_1/c."]}, "run_times": {"this_property": ["Our DFT code, r²SCAN+rVV10 single point, 194 runs (spin-polarised): from 29 s (36 atoms, 96 k-points) to 3.0 min (72 atoms, 90 k-points) on 16 vCPUs (AMD EPYC), summing to 5.4 h.", "phonopy, phonon spectrum and thermal properties from given force constants (18 atoms): 3 s on 4 vCPUs (AMD EPYC).", "phonopy, phonon density of states from given force constants (18 atoms): 2 s on 4 vCPUs (AMD EPYC).", "Together these used 86 vCPU-hours."]}}